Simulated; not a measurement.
{"formula": "ScIBr3", "space_group": "P-1", "property": "electric field gradients and quadrupole couplings", "method": {"name": "r²SCAN+rVV10", "program": "dft", "known_error": "In our tests on 74 crystals, 83 quadrupole couplings of various elements lay typically 10% from the measured ones, and within 25% four times in five, though small ones can be far off."}, "notes": ["The gradients are for atoms at rest. Vzz is the tensor's principal value of largest size. A coupling is the size of eQVzz/h, for the isotope's tabulated quadrupole moment Q (Stone, IAEA, INDC(NDS)-0833, 2021). A site's number counts its element's sites in the structure's order.", "Spin–orbit coupling is left out, which can move the gradients at and beside I. In our tests it moved some heavy elements' by next to nothing, and Bi's in Bi₂Se₃ by over half.", "The remaining notes are on the crystal's structure and ground state.", "The gap of a halide in r²SCAN+rVV10 is typically 25 to 35% too narrow, by our tests.", "With spin–orbit coupling a gap in r²SCAN+rVV10 is usually too narrow, so it needn't be nearer the real one than the gap without."], "values": {"sites": {"Sc": {"Vzz_1e21_V_per_m2": -0.25, "asymmetry": 0.13, "isotope": "45Sc", "quadrupole_coupling_size_MHz": 1.34, "highest_NQR_line_MHz": 0.286}, "I": {"Vzz_1e21_V_per_m2": 144, "asymmetry": 0.05, "isotope": "127I", "quadrupole_coupling_size_MHz": 2402, "highest_NQR_line_MHz": 720}, "Br1": {"Vzz_1e21_V_per_m2": -12.4, "asymmetry": 0.15, "Vzz_axis": "at 89° to its shortest bond (to Sc)", "isotope": "79Br", "quadrupole_coupling_size_MHz": 92.3, "highest_NQR_line_MHz": 46.3}, "Br2": {"Vzz_1e21_V_per_m2": -12.6, "asymmetry": 0.13, "Vzz_axis": "at 90° to its shortest bond (to Sc)", "isotope": "79Br", "quadrupole_coupling_size_MHz": 93.8, "highest_NQR_line_MHz": 47.0}, "Br3": {"Vzz_1e21_V_per_m2": -12.8, "asymmetry": 0.07, "Vzz_axis": "at 90° to its shortest bond (to Sc)", "isotope": "79Br", "quadrupole_coupling_size_MHz": 95.5, "highest_NQR_line_MHz": 47.8}}}, "structure": {"cell": {"a": 6.564, "b": 6.621, "c": 10.172, "alpha": 92.15, "beta": 98.67, "gamma": 119.44}, "sites": [["Sc", "2i", 0.1673, 0.3321, 0.0001], ["I", "2i", 0.3455, 0.0784, 0.495], ["Br", "2i", 0.1008, 0.9641, 0.848], ["Br", "2i", 0.2031, 0.6836, 0.1529], ["Br", "2i", 0.4434, 0.6109, 0.844]], "relaxed_in": "r²SCAN+rVV10", "starting_structure": "a calculated one from the Alexandria database"}, "ground_state": {"method": "r²SCAN+rVV10", "program": "dft", "energy_above_hull_meV_per_atom": 59, "magnetic_order": "none"}, "notes_on_the_results": {"notes": ["By Löwdin's projections, Br1's p orbital along the axis of Vzz holds 1.87 electrons, and the two across it 1.76 each on average; Br2's p orbital along the axis of Vzz holds 1.87 electrons, and the two across it 1.76 each on average; Br3's p orbital along the axis of Vzz holds 1.87 electrons, and the two across it 1.76 each on average. These counts move charge from anions to cations, so they compare only between sites with like neighbours, and to about 0.03 electron. In our tests an imbalance of under 0.2 electron followed the gradient poorly."]}, "run_times": {"this_property": ["r²SCAN+rVV10 single point with electric field gradients (10 atoms, 120 k-points): 29 s on 16 vCPUs (Intel Xeon).", "r²SCAN+rVV10 single point (10 atoms, 120 k-points): 22 s on 16 vCPUs (Intel Xeon).", "Together these used 14 vCPU-minutes."]}}